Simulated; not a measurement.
{"formula": "Ba2GdInSe5", "space_group": "Cmc2_1", "property": "relaxed structure and ground state", "method": {"name": "PBE", "program": "VASP 6.6.1", "in_general": "The crystal is relaxed with density functional theory in VASP, a plane-wave PAW code, using PBE, a GGA functional, with spin. DFT starts from a learned potential's guess (PET-MAD or PET-OMat) where that lies near the starting structure, and from the starting structure too where the guess goes far. A few collinear magnetic orders are tried wherever a moment survives, and the relaxation keeps the starting symmetry unless such an order lowers it. All this is at 0 K, for perfectly ordered crystals, without zero-point energy, spin–orbit coupling, a Hubbard U or long-range dispersion forces. VASP gives the energies, forces and stresses, and our own optimiser moves the atoms and the cell, with the stress corrected for the finite cutoff."}, "caution": "Some of these results are doubtful; see the notes after them.", "values": {"volume_Å3_per_atom": 31.02, "density_g_per_cm3": 5.6, "formation_energy_eV_per_atom": -1.652, "band_gap_eV": 1.13, "least_direct_gap_eV": 1.13, "magnetic_order": "antiferromagnetic", "net_spin_moment_μB_per_formula_unit": 0.0, "largest_atomic_spin_moment_μB": 6.89}, "structure": {"cell": {"a": 4.323, "b": 19.191, "c": 13.457}, "sites": [["Ba", "4a", 0, 0.1178, 0], ["Ba", "4a", 0, 0.1309, 0.3655], ["Gd", "4a", 0, 0.2101, 0.6619], ["In", "4a", 0, 0.4456, 0.2437], ["Se", "4a", 0, 0.0501, 0.6296], ["Se", "4a", 0, 0.291, 0.0207], ["Se", "4a", 0, 0.3127, 0.3119], ["Se", "4a", 0, 0.3554, 0.6797], ["Se", "4a", 0, 0.4959, 0.914]], "relaxed_in": "PBE", "starting_structure": "a measured one from the Crystallography Open Database", "before_relaxation": {"space_group": "Cmc2_1", "cell": {"a": 4.269, "b": 18.79, "c": 13.269}, "sites": [["Ba", "4a", 0, 0.1166, 0], ["Ba", "4a", 0, 0.1319, 0.3678], ["Gd", "4a", 0, 0.2109, 0.664], ["In", "4a", 0, 0.4485, 0.2447], ["Se", "4a", 0, 0.0491, 0.6321], ["Se", "4a", 0, 0.2909, 0.0217], ["Se", "4a", 0, 0.3138, 0.314], ["Se", "4a", 0, 0.3581, 0.6814], ["Se", "4a", 0, 0.495, 0.9157]]}}, "measured": ["Measured at 153 K: a = 4.269 Å, b = 18.790 Å and c = 13.269 Å (Yin et al., Inorganic Chemistry, 2012; COD 4329521). The relaxed volume is 4.9% larger. In the measured cell, the relaxed fractional coordinates put every atom within 0.06 Å of its measured place."], "notes_on_the_results": {"notes": ["Relaxed Ba₂GdInSe₅: space group Cmc2_1, 18 atoms in the primitive cell, 31.02 Å³ per atom, 5.60 g/cm³", "Neighbours: Ba1 and Ba2 have 8 Se at 3.28 to 3.88 Å. Gd has 6 Se at 2.80 to 3.10 Å [GdSe₆ octahedron, uneven bonds, angles 84 to 97°]. In has 4 Se (1 at 2.55, 2 at 2.65 and 1 at 2.71 Å) [InSe₄, with angles of 96, 103, 109 and 120°]. Se1 has 2 In at 2.65 Å (109° apart), 1 Gd at 3.10 Å and 2 Ba at 3.66 and 3.88 Å. Se2 has 2 Gd at 2.88 Å (97° apart) and 3 Ba (1 at 3.34 and 2 at 3.36 Å). Se3 has 1 In at 2.71 Å, 2 Gd at 2.99 Å and 3 Ba (1 at 3.56 and 2 at 3.59 Å). Se4 has 1 Gd at 2.80 Å and 4 Ba (2 at 3.28 and 2 at 3.32 Å). Se5 has 1 In at 2.55 Å and 4 Ba (2 at 3.32 and 2 at 3.39 Å). The shortest Gd–In distance is 3.85 Å.", "Formation energy: −1.652 eV per atom, from bcc Ba (space group Im-3m), hcp Gd (space group P6_3/mmc, antiferromagnetic in PBE, unlike the real metal), tetragonal In (space group I4/mmm) and trigonal Se (space group P3_121).", "Magnetism: undecided, since the lowest states are too close to rank with confidence. One has a net moment of 7.0 μB per formula unit, and the results here are for another, which is antiferromagnetic, with no net moment. Spins are parallel out to 4.32 Å, and opposed in all of the Gd–Gd pairs at 7.23 Å and in none at 8.65 Å. The spins form alternating (001) layers, 6.7 Å apart. The moments within atomic spheres, whose radii are about 0.4 of each atom's shortest bond and so grow with it, are Gd ±6.89 μB.", "No state is clearly lower than this one, of those found from seven collinear starts. On the structure relaxed from parallel spins, rougher runs with fewer k-points give the states these energies in meV per Gd, by the share of Gd–Gd pairs that are opposed: all at 4.32 Å, half at 7.23 Å and half at 9.84 Å, −2.4; none at 4.32 Å, half at 7.23 Å and all at 9.84 Å, −0.6; none at 4.32 Å, all at 7.23 Å and all at 9.84 Å, −0.4; this order (none at 4.32 Å, all at 7.23 Å and none at 9.84 Å), −0.3; parallel, 0. With the full k-points, and relaxed only where that promised a gain, this state lies 0.1 meV per Gd below parallel spins. Relaxing this order promised next to no gain, so its structure is the one to which the parallel start relaxed. The gap depends on the order: in PBE and on the same k-points, the other state, with a net moment of 7.0 μB per formula unit, has a gap that is 0.06 eV narrower. The list leaves out further states, from −0.2 up.", "Band gap (PBE): 1.13 eV, direct, at Γ."]}, "run_times": {"this_calculation": ["VASP, PBE single point, 15 runs (spin-polarised): from 1.7 min (18 atoms, 10 k-points, light settings) to 32 min (36 atoms, 30 k-points) on 32 vCPUs, summing to 1.8 h.", "The learned potential PET-OMat, finite-difference Hessian to precondition DFT's relaxation (18 atoms): 9 s on 4 vCPUs (AMD EPYC).", "VASP, PBE relaxation (18 atoms, 10 k-points, spin-polarised, 3 steps): 13 min on 32 vCPUs (AMD EPYC).", "VASP, PBE single point with band energies (18 atoms, 60 k-points, bands at 91 k-points, spin-polarised): 35 min on 32 vCPUs (AMD EPYC).", "Together these used 84 vCPU-hours."]}}